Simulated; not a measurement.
{"formula": "MoPd2Ag", "space_group": "P4/mmm", "property": "electric field gradients and quadrupole couplings", "method": {"name": "r²SCAN", "program": "our DFT code", "known_error": "In our tests on 74 crystals, 83 quadrupole couplings of various elements lay typically 10% from the measured ones, and within 25% four times in five, though small ones can be far off."}, "notes": ["The gradients are for atoms at rest. Vzz is the tensor's principal value of largest size. A coupling is the size of eQVzz/h, for the isotope's tabulated quadrupole moment Q (Stone, IAEA, INDC(NDS)-0833, 2021).", "The gradient at Pd is what is left of large parts that cancel. In our repeats of gradients over 0.3 × 10²¹ V/m² that passed our other checks, our DFT code's and VASP's sizes differed by over a quarter at 3 of 36 sites of Pd and 12 of 55 of Pt."], "caution": "Some of these results are doubtful; see the notes after them.", "values": {"sites": {"Mo": {"Vzz_1e21_V_per_m2": 1.12, "asymmetry": 0.0, "Vzz_axis": "along c", "isotope": "95Mo", "quadrupole_coupling_size_MHz": 0.598, "highest_NQR_line_MHz": 0.179}, "Pd": {"Vzz_1e21_V_per_m2": 0.28, "asymmetry": 0.0, "isotope": "105Pd", "quadrupole_coupling_size_MHz": 4.48, "highest_NQR_line_MHz": 1.34}, "Ag": {"Vzz_1e21_V_per_m2": 2.38, "asymmetry": 0.0}}}, "structure": {"cell": {"a": 2.778, "c": 8.021}, "sites": [["Mo", "1a", 0, 0, 0], ["Pd", "2h", 0.5, 0.5, 0.2372], ["Ag", "1b", 0, 0, 0.5]], "relaxed_in": "r²SCAN", "starting_structure": "a calculated one from the Alexandria database"}, "ground_state": {"method": "r²SCAN", "program": "our DFT code", "energy_above_hull_meV_per_atom": 25, "magnetic_order": "none"}, "notes_on_the_results": {"notes": ["By Löwdin's projections, Mo's d orbitals hold 5.19 electrons, and dxy + dx²−y² − (dxz + dyz)/2 − dz² is +0.22, with z along the axis of Vzz. These counts move charge from anions to cations, so they compare only between sites with like neighbours, and to about 0.03 electron. A positive imbalance makes Vzz more positive, but uneven p orbitals, which aren't counted, often outweigh it.", "At Pd and Ag, a coarser mesh of k-points may change the gradient by up to a quarter, or by 0.04 × 10²¹ V/m² where it is small."]}, "run_times": {"this_property": ["Our DFT code, r²SCAN single point with electric field gradients (4 atoms, 15,680 k-points): 15 s on 16 vCPUs (AMD EPYC).", "Our DFT code, r²SCAN single point with electric field gradients (4 atoms, 6,174 k-points): 24 s on 4 vCPUs (AMD EPYC).", "Our DFT code, r²SCAN single point (4 atoms, 3,380 k-points): 22 s on 4 vCPUs (AMD EPYC).", "Together these used 7.1 vCPU-minutes."]}}